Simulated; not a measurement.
{"series": "Films of NbPd2 (space group Immm) with diffuse faces", "what_changes": "the face and the current's direction", "about": "These values are gathered from the members' own records, and the series may have further members that aren't given here. A pair of members is compared in the methods that have both. The methods disagree on it if two put it in opposite orders, each by more than any stated margin, and it's otherwise too close to tell if one is within that margin. Signs are counted likewise. A percentage is null where the mean size is within the margin. Agreement between methods doesn't show that they're right.", "quantities": [{"quantity": "the resistivity at 10 nm and 295 K, in µΩ cm", "methods_and_checks": ["Plane-wave PAW DFT, on perfect crystals, each at its functional's own 0 K lattice. Each film or square line is a flawless single crystal at 295 K, with the bulk's bands, and with walls that are assumed to scatter every electron diffusely. Grain boundaries, liners, surface states and confinement are left out, so the narrowest widths only show that model's limit. It's solved in the relaxation-time approximation, in which each state takes the transport time of the nearest patch of the Fermi surface in the bulk's full Boltzmann solution for scattering by phonons. A mean is over 192 evenly spread orientations, as for long grains in series. This model passed its lab check on elemental metals' films. With diffuse faces the main method differed from 16 measured rises in resistivity of thin single-crystal films, of 6 elemental metals and nearly all from one laboratory, by 39% on average (12 too low), where our limit for passing is 50%, and gave about half of the one magnet's. It differed from 12 less certain values by a factor of 1.5 on average. An earlier study of this model missed a stricter limit on more films. Lines are unchecked. No compound has a firm check. The indices count a conventional cell whose a, b and c are 2.83, 3.93 and 8.41 Å."], "members": [{"member": "(001), with the current along [100]", "r²SCAN": 11.0, "PBEsol": 9.64, "RPBE": 12.5, "r²SCAN with spin–orbit coupling": 11.3}, {"member": "(001), with the current at right angles to [100]", "r²SCAN": 14.7, "PBEsol": 13.4, "RPBE": 16.1, "r²SCAN with spin–orbit coupling": 14.7}, {"member": "(100), with the current along [010]", "r²SCAN": 15.1, "PBEsol": 13.9, "RPBE": 16.6, "r²SCAN with spin–orbit coupling": 15.2}, {"member": "(100), with the current at right angles to [010]", "r²SCAN": 25.8, "PBEsol": 24.9, "RPBE": 28.2, "r²SCAN with spin–orbit coupling": 26.4}, {"member": "(010), with the current along [100]", "r²SCAN": 12.6, "PBEsol": 11.2, "RPBE": 14.3, "r²SCAN with spin–orbit coupling": 13.0}, {"member": "(010), with the current at right angles to [100]", "r²SCAN": 31.0, "PBEsol": 30.0, "RPBE": 33.5, "r²SCAN with spin–orbit coupling": 31.7}, {"member": "(110), with the current along [1-10]", "r²SCAN": 14.4, "PBEsol": 13.1, "RPBE": 15.8, "r²SCAN with spin–orbit coupling": 14.6}, {"member": "(110), with the current at right angles to [1-10]", "r²SCAN": 28.2, "PBEsol": 27.2, "RPBE": 30.5, "r²SCAN with spin–orbit coupling": 28.9}, {"member": "(101), with the current along [010]", "r²SCAN": 15.2, "PBEsol": 13.9, "RPBE": 16.7, "r²SCAN with spin–orbit coupling": 15.3}, {"member": "(101), with the current at right angles to [010]", "r²SCAN": 26.8, "PBEsol": 25.6, "RPBE": 29.0, "r²SCAN with spin–orbit coupling": 27.3}, {"member": "(011), with the current along [100]", "r²SCAN": 12.4, "PBEsol": 11.0, "RPBE": 14.0, "r²SCAN with spin–orbit coupling": 12.8}, {"member": "(011), with the current at right angles to [100]", "r²SCAN": 27.8, "PBEsol": 26.5, "RPBE": 30.0, "r²SCAN with spin–orbit coupling": 28.4}, {"member": "(111), with the current along [1-10]", "r²SCAN": 14.4, "PBEsol": 13.0, "RPBE": 15.8, "r²SCAN with spin–orbit coupling": 14.5}, {"member": "(111), with the current at right angles to [1-10]", "r²SCAN": 27.7, "PBEsol": 26.6, "RPBE": 30.0, "r²SCAN with spin–orbit coupling": 28.3}], "agreement": {"margin": 0.2, "all methods": {"on_each_member's_sign": {"agree": 14, "disagree": 0}, "on_each_pair's_order": {"agree": 85, "disagree": 0, "too_close_to_tell": 6}}, "PBEsol against r²SCAN": {"on_each_member's_sign": {"agree": 14, "disagree": 0}, "on_each_pair's_order": {"agree": 87, "disagree": 0, "too_close_to_tell": 4}, "mean_difference": -1.23, "mean_absolute_difference_as_percent_of_the_mean_size": 6.2, "mean_absolute_difference_in_changes_between_members_as_percent_of_their_mean_size": 2.3}, "RPBE against r²SCAN": {"on_each_member's_sign": {"agree": 14, "disagree": 0}, "on_each_pair's_order": {"agree": 87, "disagree": 0, "too_close_to_tell": 4}, "mean_difference": 1.85, "mean_absolute_difference_as_percent_of_the_mean_size": 9.3, "mean_absolute_difference_in_changes_between_members_as_percent_of_their_mean_size": 5.9}, "r²SCAN with spin–orbit coupling against r²SCAN": {"on_each_member's_sign": {"agree": 14, "disagree": 0}, "on_each_pair's_order": {"agree": 85, "disagree": 0, "too_close_to_tell": 6}, "mean_difference": 0.379, "mean_absolute_difference_as_percent_of_the_mean_size": 1.9, "mean_absolute_difference_in_changes_between_members_as_percent_of_their_mean_size": 3.5}}}]}